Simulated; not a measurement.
{"formula": "NbMnAl2", "space_group": "P4/mmm", "property": "magnetic ground state among collinear orders", "method": {"name": "r²SCAN", "program": "dft", "known_error": "On metals of V to Ni other than oxides and halides in our tests, it told rightly whether a magnet has a net moment or is an antiferromagnet in 82 of 96, made strong magnets' net moments 14% too large on average, and gave moments to 13 of 22 that have no magnetic order. Its competing phases and elements may have used any of our builds. Put on one zero, their energies agreed within 0.13 meV per atom in nine of ten, but about one magnetic run in fifty ended in another state."}, "notes": ["The moments are spins alone, and a site's is that within a sphere whose radius is about 0.4 of its atom's shortest bond.", "Plain r²SCAN's moments in the antiferromagnetic metals that we tested were about right where the measured ones are large, but 1 to 2 μB too high where those are about 2 μB or less. Plain r²SCAN also gives moments, small or large, to many metals that have no magnetic order."], "caution": "Some of these results are doubtful; see the notes after them.", "structure": {"cell": {"a": 4.018, "c": 3.863}, "sites": [["Nb", "1a", 0, 0, 0], ["Mn", "1c", 0.5, 0.5, 0], ["Al", "2e", 0, 0.5, 0.5]], "relaxed_in": "r²SCAN", "starting_structure": "a calculated one from the Alexandria database"}, "values": {"magnetic_order": "antiferromagnetic", "kind_of_order_is_decided_in_this_method": true, "net_moment_μB_per_formula_unit": 0.0, "site_moments_μB": {"Mn": [3.62, -3.62]}, "list_of_orders": [{"order": "the ground state's order (spins opposed in none of the Mn–Mn pairs at 3.87 Å and all at 4.01 Å)", "energy_meV_per_magnetic_atom": -12.4}, {"order": "parallel spins", "energy_meV_per_magnetic_atom": 0}, {"order": "spins opposed in all of the Mn–Mn pairs at 3.87 Å and half at 4.01 Å", "energy_meV_per_magnetic_atom": 14.2}, {"order": "spins opposed in all of the Mn–Mn pairs at 3.87 Å and all at 4.01 Å", "energy_meV_per_magnetic_atom": 27}]}, "ground_state": {"method": "r²SCAN", "program": "dft", "energy_above_hull_meV_per_atom": 11}, "notes_on_the_results": {"notes": ["By their coarse meshes of k-points, the list's energies can be several meV off.", "Spins are parallel out to 3.86 Å, and opposed in all of the Mn–Mn pairs at 4.02 Å and in all at 5.57 Å. The spins form alternating (110) layers, 2.8 Å apart.", "This is the lowest state found from six collinear starts. The list's distances and energies, per Mn, are from rougher runs with fewer k-points, on the structure relaxed from parallel spins. With the two compared states relaxed and with the full k-points, this state lies 11.8 meV per Mn below parallel spins. The list leaves out further states, from +35 up."]}}